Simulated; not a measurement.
{"formula": "WRhPt4", "space_group": "Pmmm", "property": "Bader charges", "method": {"name": "r²SCAN, with Bader's analysis of the density", "program": "our DFT code", "known_error": "In our tests on over 100 crystals, our DFT code's and VASP's mean charges of an element differed by 0.01 e in the median, and by about 0.3 e at most, in perchlorates, where our DFT code's match a calculation with all the electrons."}, "notes": ["Sites are numbered by element in the order of the structure's list, and are given only where an element's atoms differ by 0.05 e or more.", "A Bader charge is not an oxidation state: in a salt it's usually smaller, and in an alloy it also counts how the atoms share the space.", "Our own script averages the atoms' charges, and gives any maximum of the density on a bond between two like atoms of a non-metal or metalloid to those atoms.", "Electrons between the atoms, as in an electride, count as an atom's unless the density has a maximum there.", "The values leave out spin–orbit coupling.", "The remaining notes are on the crystal's structure and ground state.", "A non-collinear magnetic order, of which none was calculated, may be lower.", "The magnetic orders were compared without spin–orbit coupling, which is strong on Rh, and can change which is lowest.", "r²SCAN can give a metal moments that are too large, or that the real one lacks, and can choose the wrong order."], "caution": "The crystal's structure or ground state is in some doubt; see the notes after the results.", "structure": {"cell": {"a": 2.765, "b": 3.952, "c": 8.256}, "sites": [["W", "1a", 0, 0, 0], ["Rh", "1h", 0.5, 0.5, 0.5], ["Pt", "2q", 0, 0, 0.3323], ["Pt", "2t", 0.5, 0.5, 0.1624]], "relaxed_in": "r²SCAN", "starting_structure": "a calculated one from the Alexandria database"}, "values": {"mean_charges_e": {"W": 1.23, "Rh": 0.23, "Pt": -0.37}, "charges_of_unlike_sites_e": {"Pt1": -0.27, "Pt2": -0.46}, "mean_basin_volumes_Å3": {"W": 12.7, "Rh": 13.8, "Pt": 15.9}}, "ground_state": {"method": "r²SCAN", "program": "our DFT code", "energy_above_hull_meV_per_atom": 63, "magnetic_order": "ferromagnetic", "kind_of_order_is_decided_in_this_method": false}, "notes_on_the_results": {"notes": ["The remaining notes are on the crystal's structure and ground state.", "The magnetic order is undecided, since the lowest states are too close to rank with confidence."]}, "run_times": {"this_property": ["Our DFT code, r²SCAN single point with Bader charges (6 atoms, 936 k-points, spin-polarised): 91 s on 4 vCPUs (AMD EPYC)."]}}